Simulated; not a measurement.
{"formula": "BaHf(BO3)2", "space_group": "R-3c", "property": "point defect", "of": {"defect": "Si on B's site"}, "method": {"name": "DD-RSH-CAM supercell at one k-point, with the atoms held where r²SCAN left them after a search in PBEsol, and corrected for its size", "program": "VASP 6.6.1, with our DFT code for the band gap and the permittivities, and pydefect 0.10.1 for the correction", "known_error": "Seventeen donors' levels were 0.19 eV from measured ones on average, but the six deeper than 0.1 eV were 0.4 off and the worst 1.7."}, "notes": ["Charges from +1 to −1 were calculated, in a supercell of 80 atoms whose images lie 10.3 Å apart. There, at one mean-value k-point, away from Γ, VASP relaxed nine defect structures with PBEsol, and then, with r²SCAN, the best at each charge that the defect held. A relaxation stops, often at its first step in the second functional, once it is predicted to gain under 4 meV more in the first or 8 meV in the second, and that gain is counted. One that runs out of steps may have up to 50 meV left. The size correction (after Kumagai and Oba) uses a static permittivity of 11.3 to 12.9 by axis. Of two sites it is on the one that is lowest at a charge of +1, by 0.00 eV in PBEsol. Its other charges were started only there, and on another site its levels may differ.", "Only the nearest neighbours are listed, so longer bonds may be left out.", "The remaining notes are on the crystal's structure and ground state.", "The gap in r²SCAN is typically 20 to 30% too narrow, by our tests."], "values": {"host_band_gap_eV": 8.68, "stable_charges": [1, 0, -1], "transition_levels": [{"charges": "+1/0", "above_valence_band_eV": 5.15, "below_conduction_band_eV": 3.53}, {"charges": "0/-1", "above_valence_band_eV": 5.78, "below_conduction_band_eV": 2.9}]}, "structure": {"cell": {"a": 5.155, "c": 33.952}, "sites": [["Ba", "6a", 0, 0, 0.25], ["Hf", "6b", 0, 0, 0], ["B", "12c", 0, 0, 0.1312], ["O", "36f", 0.0334, 0.4593, 0.2971]], "relaxed_in": "r²SCAN", "starting_structure": "a measured one from the Crystallography Open Database"}, "ground_state": {"method": "r²SCAN", "program": "our DFT code", "energy_above_hull_meV_per_atom": 0, "magnetic_order": "none"}, "notes_on_the_results": {"notes": ["VASP then ran DD-RSH-CAM on three of the defect's structures and on the perfect cell, with the atoms held. Those are the states that were stable in r²SCAN or might become so, and the hybrid hasn't tested any other charge. The valence-band top is the perfect cell's highest level, moved by r²SCAN's step from its k-point to the true top, and the gap of 8.7 eV is DD-RSH-CAM's by our DFT code. These values leave out spin–orbit coupling, which narrows the ground state's gap by 0.02 eV. DD-RSH-CAM's share of exact exchange falls from 100% at short range to 31% at long range, which is the inverse of the crystal's electronic permittivity, and is half way between at 0.3 Å. Where a band edge is made of d levels whose shell isn't full, DD-RSH-CAM's gap can be far too wide: by 1 to 3 eV in the monoxides from MnO to NiO (Liu et al., 2020, J. Phys.: Condens. Matter 32, 015502). In our tests it is 0.7 eV too wide in TiO₂, whose shell is empty, and in LiCoO₂, whose cobalt has no moment, it is 6.5 eV where HSE06 gives 4.2.", "As the Fermi level rises through the gap, the defect's charge goes from +1 to 0, then −1. (+1/0) lies 5.15 eV above the valence-band top and 3.53 eV below the conduction-band bottom. (0/−1) lies 5.78 eV above the valence-band top and 2.90 eV below the conduction-band bottom.", "Counting from the valence-band top, the study from r²SCAN's energies, in HSE06's gap of 6.6 eV, has (+1/0) at 3.70 eV; (0/−1) at 4.16 eV. That puts (+1/0) 2.89 eV and (0/−1) 2.43 eV below HSE06's conduction-band bottom.", "At a charge of +1, it has 3 O at 1.56 Å, where B had 3 O at 1.37 Å. At a charge of 0, with one unpaired electron and 43% of the atoms' spin on one Si, it has 3 O at 1.62 Å, where B had 3 O at 1.37 Å, and lies 0.4 Å off the site. At a charge of −1, it has 3 O at 1.67 Å, where B had 3 O at 1.37 Å, and lies 0.5 Å off the site.", "The remaining notes are on the crystal's structure and ground state.", "The crystal's relaxation began in space group R3c with 20 atoms in the primitive cell, and ended within 0.03 Å of the higher symmetry of space group R-3c."]}, "run_times": {"this_property": ["Our DFT code, r²SCAN DFPT permittivity and Born charges with their ground state (20 atoms, 49 k-points, further k-points of its own for the field's response): 38 s on 4 vCPUs (Intel Xeon 6975P-C).", "Our DFT code, RPA@r²SCAN dielectric matrix at one q-point with its ground state (20 atoms, 4 k-points, 1,086 empty bands, 150 eV screening cutoff): 21 s on 16 vCPUs (AMD EPYC).", "Our DFT code, DD-RSH-CAM single point (20 atoms, 25 k-points): 43 s on 16 vCPUs (AMD EPYC).", "Our DFT code, DD-RSH-CAM's screened stand-in single point with band energies (20 atoms, 25 k-points, bands at 1 k-point): 61 s on 16 vCPUs (AMD EPYC).", "Our DFT code, r²SCAN single point, 2 runs (20 atoms): 16 s (49 k-points) and 29 s (196 k-points) on 4 vCPUs (Intel Xeon).", "Our DFT code, HSE06 single point with band energies (20 atoms, 25 k-points, bands at 1 k-point): 49 s on 16 vCPUs (AMD EPYC).", "Our DFT code, r²SCAN single point with band energies (20 atoms, 100 k-points, bands at 4 k-points): 16 s on 4 vCPUs (AMD EPYC).", "Our DFT code, r²SCAN DFPT Γ-point phonons, permittivity and Born charges with their ground state (20 atoms, 49 k-points, further k-points of its own for the field's response): 3.3 min on 4 vCPUs (Intel Xeon 6975P-C).", "pydefect, finite-size charge corrections, 10 runs: 2 s each on 4 vCPUs (AMD EPYC), summing to 20 s.", "Its runs, timed or not, include those on the perfect crystal, and the semilocal search for the defect's structures."]}}